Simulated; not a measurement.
{"formula": "KB3H8", "space_group": "Cmcm", "property": "band gap under pressure", "method": {"name": "r²SCAN, from cells of slightly less and more volume with the shape and atoms relaxed, at 0 K", "program": "dft", "known_error": "In our tests of r²SCAN on nine mostly stiff crystals without moments, the gap's dE/d ln V was on average 1.0 eV from the measured one and its dE/dP 7 meV per GPa, though a soft crystal's error per GPa can be many times that."}, "notes": ["The remaining notes are on the crystal's structure and ground state.", "The gap in r²SCAN is typically 20 to 30% too narrow, by our tests."], "caution": "Some of these results are doubtful; see the notes after them.", "values": {"gap_slope_with_pressure_meV_per_GPa": -79.8, "gap_slope_with_log_volume_eV": 0.98, "least_direct_gap_slope_with_log_volume_eV": 1.9, "hydrostatic_bulk_modulus_GPa": 12.3}, "structure": {"cell": {"a": 7.243, "b": 7.974, "c": 8.046}, "sites": [["K", "4c", 0, 0.1657, 0.25], ["B", "4c", 0, 0.5912, 0.25], ["B", "8f", 0, 0.2172, 0.6383], ["H", "8f", 0, 0.3612, 0.5738], ["H", "8g", 0.1397, 0.5097, 0.25], ["H", "16h", 0.1408, 0.1552, 0.5872]], "relaxed_in": "r²SCAN", "starting_structure": "a measured one from the Crystallography Open Database"}, "ground_state": {"method": "r²SCAN", "program": "dft", "energy_above_hull_meV_per_atom": 56, "band_gap_eV": 6.22, "magnetic_order": "none"}, "notes_on_the_results": {"notes": ["With 2% less and more volume (steps of 0.02 in ln V), and the shape and atoms relaxed, the pressure changes by +0.27 and −0.23 GPa, which is a bulk modulus of 12.3 GPa. Each 1% of volume changes a by 0.62%, b by 0.20% and c by 0.18%.", "The r²SCAN gap changes by −20 meV when squeezed and by +20 meV when stretched, so dE/d ln V is 0.98 eV and dE/dP is −79.8 meV per GPa.", "The least direct gap changes by −38 meV when squeezed and by +38 meV when stretched, so its dE/d ln V is 1.90 eV and its dE/dP is −153.6 meV per GPa.", "Its elastic constants didn't settle whether the structure is mechanically stable, and these results are for it with its symmetry kept.", "A slope of under 1 eV in the volume is within the method's error, so even its sign is unsure.", "The remaining notes are on the crystal's structure and ground state.", "Its volume ends 6% smaller than in the measured structure from which it began, which is beyond the usual error."]}, "run_times": {"this_property": ["r²SCAN relaxation in a fixed cell, 6 runs (24 atoms, 150 k-points): from 6 s (1 step) to 13 s (6 steps) on 16 vCPUs, summing to 57 s.", "r²SCAN single point with band energies, 3 runs (24 atoms, bands at 41 k-points): from 4 s to 6 s (both of those: 48 k-points) on 16 vCPUs (AMD EPYC), summing to 15 s.", "Together these used 19 vCPU-minutes."]}}